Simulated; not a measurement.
{"formula": "CsRa2Ni2F9", "space_group": "R3m", "property": "magnetic ground state among collinear orders", "method": {"name": "r²SCAN+U (U = 2.4 eV on Ni)", "program": "dft", "known_error": "On oxides and halides with a U in our tests, it told rightly whether a magnet has a net moment or is an antiferromagnet in 158 of 184, missed measured ordered moments by 0.3 μB on average, and gave an order to 10 of 11 that really have none."}, "notes": ["The moments are spins alone, and a site's is that within a sphere whose radius is about 0.4 of its atom's shortest bond.", "A label such as Ni1 counts that element's sites, in the structure's order.", "The values with spin–orbit coupling rest on a further run, with no atom moved and the spins started along c. All the others leave it out.", "Nearly all the compounds of Ra from which the hull is built are copies of like elements' compounds, so a missing competing phase is likelier than usual.", "In our tests on five chlorides and bromides, the gap in r²SCAN with a U was up to 1.5 eV too narrow. We have tested no fluoride, whose gap may be several eV too narrow."], "caution": "Some of these results are doubtful; see the notes after them.", "structure": {"cell": {"a": 5.913, "c": 21.69}, "sites": [["Cs", "3a", 0, 0, 0], ["Ra", "3a", 0, 0, 0.2151], ["Ra", "3a", 0, 0, 0.4209], ["Ni", "3a", 0, 0, 0.6047], ["Ni", "3a", 0, 0, 0.8264], ["F", "9b", 0.1611, 0.8389, 0.5448], ["F", "9b", 0.167, 0.833, 0.317], ["F", "9b", 0.1639, 0.8361, 0.7796]], "relaxed_in": "r²SCAN+U (U = 2.4 eV on Ni)", "starting_structure": "a guess, made by putting other elements into another crystal's structure, with its cell estimated from like compounds, by learned potentials and a fit to DFT's volumes"}, "values": {"magnetic_order": "ferrimagnetic", "kind_of_order_is_decided_in_this_method": true, "net_moment_μB_per_formula_unit": 0.0, "site_moments_μB": {"Ni1": 1.73, "Ni2": -1.72, "F2": 0.03, "F3": -0.04}, "with_spin_orbit": {"sizes_of_spin_moments_μB": {"Ni": 1.73}}, "without_it_on_the_same_k_points": {"sizes_of_spin_moments_μB": {"Ni": 1.73}}, "list_of_orders": [{"order": "spins opposed in all of the Ni1–Ni2 pairs at 4.19 Å and none at 4.81 Å", "energy_meV_per_magnetic_atom": -23}, {"order": "the ground state's order (spins opposed in all of the Ni1–Ni2 pairs at 4.19 Å and all at 4.81 Å)", "energy_meV_per_magnetic_atom": -23}, {"order": "spins opposed in 2/3 of the Ni1–Ni2 pairs at 4.19 Å and none at 4.81 Å", "energy_meV_per_magnetic_atom": -15.8}, {"order": "spins opposed in 2/3 of the Ni1–Ni2 pairs at 4.19 Å and all at 4.81 Å", "energy_meV_per_magnetic_atom": -15.8}, {"order": "parallel spins", "energy_meV_per_magnetic_atom": 0}]}, "ground_state": {"method": "r²SCAN+U", "program": "dft", "energy_above_hull_meV_per_atom": 5}, "notes_on_the_results": {"notes": ["By their coarse meshes of k-points, the list's energies can be several meV off.", "Its opposed Ni moments are equal, as in an antiferromagnet, and it counts as ferrimagnetic only because no symmetry relates their sites. Spins are opposed in all of the Ni1–Ni2 pairs at 4.19 Å and in all at 4.81 Å. The pairs that F bridges at over 140° are Ni–F–Ni at 4.19 Å (174°), all opposed.", "This is the lowest state found from nine collinear starts. The list's distances and energies, per Ni, are from rougher runs with fewer k-points, on the structure relaxed from parallel spins. With the full k-points, and relaxed only where that promised a gain, this state lies 23 meV per Ni below parallel spins. Relaxing this order promised next to no gain, so its structure is the one to which the parallel start relaxed. The list leaves out further states, from −8.1 up."]}}